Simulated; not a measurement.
{"formula": "SrBi2Ta2O9", "space_group": "Cmc2_1", "property": "point defect", "of": {"defect": "Sn on Bi's site"}, "method": {"name": "HSE06 supercell at one k-point, with the atoms relaxed from where r²SCAN left them after a search in PBEsol, and corrected for its size, with r²SCAN's changes of energy in a larger supercell of 252 atoms", "program": "VASP 6.6.1, with our DFT code for the band gap and the permittivities, and pydefect 0.10.1 for the correction", "known_error": "Twenty donors' levels were 0.13 eV from measured ones on average, but the eight deeper than 0.1 eV were 0.3 off and the worst 1.2; those tests had no larger supercell and no relaxation in the hybrid."}, "notes": ["Charges from +1 to −1 were calculated, in a supercell of 112 atoms whose images lie 11.1 Å apart. There, at one mean-value k-point, away from Γ, VASP relaxed 15 defect structures with PBEsol, and then, with r²SCAN, the best at each charge that the defect held. A relaxation stops, often at its first step in the second functional, once it is predicted to gain under 4 meV more in the first or 8 meV in the second, and that gain is counted. One that runs out of steps may have up to 50 meV left. The size correction (after Kumagai and Oba) uses a static permittivity of 66 to 86 by axis.", "Only the nearest neighbours are listed, so longer bonds may be left out.", "In such a compound of Bi and Ta, HSE06's gap may be too wide as well as too narrow, and the levels' depths err with it."], "caution": "Some of these results are doubtful; see the notes after them.", "structure": {"cell": {"a": 25.136, "b": 5.553, "c": 5.558}, "sites": [["Sr", "4a", 0, 0.2479, 0], ["Bi", "8b", 0.1999, 0.2819, 0.0865], ["Ta", "8b", 0.0833, 0.2521, 0.4971], ["O", "4a", 0, 0.2068, 0.4828], ["O", "8b", 0.0675, 0.491, 0.7453], ["O", "8b", 0.0836, 0.0132, 0.2252], ["O", "8b", 0.1567, 0.317, 0.4772], ["O", "8b", 0.2502, 0.0203, 0.2954]], "relaxed_in": "r²SCAN", "starting_structure": "a measured one from the Crystallography Open Database"}, "values": {"host_band_gap_eV": 3.77, "stable_charges": [1, -1], "transition_levels": [{"charges": "+1/-1", "above_valence_band_eV": 2.42, "below_conduction_band_eV": 1.35}]}, "ground_state": {"method": "r²SCAN", "program": "our DFT code", "energy_above_hull_meV_per_atom": 0, "magnetic_order": "none"}, "notes_on_the_results": {"notes": ["VASP then relaxed the perfect cell and three of the defect's structures in HSE06, on the same lattice. The perfect cell's atoms moved by up to 0.05 Å, which gained 0.14 eV, and the defect's structures were given the same moves beforehand. The valence-band top is the perfect cell's highest level, moved by r²SCAN's step from its k-point to the true top. The gap of 3.77 eV is HSE06's by our DFT code on r²SCAN's structure, plus the 0.02 eV by which relaxing widened it at the cell's k-point. These values leave out spin–orbit coupling, which narrows the ground state's gap by 0.02 eV.", "With r²SCAN, VASP also relaxed the states that are stable or nearly so in a larger supercell, of 252 atoms whose images lie 15.1 Å apart, and corrected them likewise. That changed their energies by +0.03 eV at +1, 0.00 eV at 0 and −0.04 eV at −1. HSE06 wasn't run in that cell, and its energies at those charges are given the same changes.", "As the Fermi level rises through the gap, the defect's charge goes from +1 to −1. (+1/−1) lies 2.42 eV above the valence-band top and 1.35 eV below the conduction-band bottom. It takes more than one electron at once (negative U), and there the charge 0 lies 0.20 eV higher.", "Counting from the valence-band top, the study from r²SCAN's energies, in HSE06's gap of 3.75 eV on r²SCAN's structure, has (+1/−1) at 2.42 eV.", "At a charge of −1, it has 4 O at 2.19 to 2.60 Å, where Bi had 5 O at 2.14 to 2.55 Å. At a charge of +1, it has 6 O at 2.03 to 2.38 Å, where Bi had 5 O at 2.14 to 2.55 Å, and lies 0.3 Å off the site.", "The defect's own relaxation in HSE06 gained 0.02 eV at +1, 0.01 eV at 0 and 0.01 eV at −1.", "The following capture's numbers are only for information, and aren't settled, since one of its two states isn't counted as stable. At a charge of −1 the defect can capture a hole from the valence-band top, which frees 2.23 eV. The atoms then move, by 5.1 amu^½ Å in mass-weighted distance, and give 1.34 eV to phonons, so the emission peaks at 0.89 eV. Of that relaxation, 0.31 eV is the correction for the cell's size, mostly for the ions' polarisation beyond it. The motion and its forces are only those within the cell. By the forces that set off that motion, the phonons' mean energy is 44 meV, and so the Huang–Rhys factor is 30. That makes the band 0.57 eV wide at half its height in the cold, and 0.69 eV at 300 K. The two states' parabolas cross 0.15 eV up, which is the classical barrier to capture without light. Any error in HSE06's gap passes into these energies. This capture is at the level (0/−1), 2.23 eV above the valence-band top and 1.55 eV below the conduction-band bottom. That isn't among the levels above, since the state at a charge of 0 misses being stable by 0.20 eV where it comes nearest. In that state, with one unpaired electron and 51% of the atoms' spin on one Sn, it has 5 O at 2.06 to 2.38 Å, where Bi had 5 O at 2.14 to 2.55 Å.", "The remaining notes are on the crystal's structure and ground state.", "Without spin–orbit coupling, a wide gap in r²SCAN of an oxide of Bi is typically within about 10% of the measured edge of absorption."]}, "run_times": {"this_property": ["Our DFT code, r²SCAN single point (28 atoms, 36 k-points): 13 s on 4 vCPUs (AMD EPYC).", "Our DFT code, HSE06 single point with band energies (28 atoms, 36 k-points, bands at 3 k-points): 3.7 min on 16 vCPUs (AMD EPYC).", "Our DFT code, r²SCAN single point with band energies (28 atoms, 72 k-points, bands at 4 k-points): 10 s on 16 vCPUs (AMD EPYC).", "Our DFT code, r²SCAN DFPT Γ-point phonons, permittivity and Born charges with their ground state (28 atoms, 48 k-points, further k-points of its own for the field's response): 2.9 min on 16 vCPUs (AMD EPYC).", "pydefect, finite-size charge corrections, 19 runs: 2 to 4 s each on 4 vCPUs, summing to 47 s.", "Its runs, timed or not, include those on the perfect crystal, and the semilocal search for the defect's structures."]}}